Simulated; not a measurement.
{"formula": "TlBa2Cr2F11", "space_group": "I4/mmm", "property": "refractive index and optical absorption", "method": {"name": "r²SCAN+U by independent particles, moved to HSE06's gap, without excitons, local fields, phonons or spin–orbit coupling", "program": "dft", "known_error": "We have no test on magnets, and in our tests on 54 other crystals with direct gaps over 1.2 eV, it missed the refractive index measured below the gap by 3% on average."}, "notes": ["In a magnet one shift for all transitions is crude, and those within an ion's own shell, which colour many such crystals, are missing. If p, d or f levels of Tl form a band edge, spin–orbit coupling mixes them, which can brighten a weak or forbidden transition, though not one that parity forbids, and can shrink the spread between polarisations.", "The onsets share the error of HSE06's gap. In our tests on 44 magnetic insulators of 3d metals, HSE06 missed the measured gap, mostly an edge of absorption, by 0.7 eV on average, and was usually too wide.", "Coordinates of k are in the reciprocal axes of the conventional cell.", "The remaining notes are on the crystal's structure and ground state.", "In our tests on five chlorides and bromides, the gap in r²SCAN with a U was up to 1.5 eV too narrow. We have tested no fluoride, whose gap may be several eV too narrow.", "r²SCAN+U can choose the wrong magnetic order, or give one to a crystal that really has none."], "caution": "Some of these results are doubtful; see the notes after them.", "structure": {"cell": {"a": 5.916, "c": 15.27}, "sites": [["Tl", "2a", 0, 0, 0], ["Ba", "4d", 0, 0.5, 0.25], ["Cr", "4e", 0, 0, 0.376], ["F", "2b", 0, 0, 0.5], ["F", "4e", 0, 0, 0.2513], ["F", "16m", 0.228, 0.228, 0.3682]], "relaxed_in": "r²SCAN+U (U = 1 eV on Cr)", "starting_structure": "a calculated one, made by putting other elements into a structure from the Materials Project or the Crystallography Open Database and relaxing it with the learned potential PET-OMat"}, "values": {"refractive_index_at_long_wavelengths": 1.55, "electronic_permittivity": 2.41, "refractive_index_at_589_nm": 1.57, "refractive_index_at_589_nm_by_polarisation": {"across c": 1.57, "along c": 1.56}, "birefringence_at_long_wavelengths": 0.006, "birefringence_at_589_nm": 0.006, "abbe_number": 64, "onset_of_direct_absorption_at_1_per_μm_eV": 6.0, "onset_above_band_gap_eV": 0.11, "onset_of_direct_absorption_at_10_per_μm_eV": 6.83, "direct_absorption_at_589_nm_per_μm": 0, "efficiency_of_an_ideal_solar_cell_0.5_μm_thick_by_direct_absorption_percent": 0.0}, "ground_state": {"method": "r²SCAN+U", "program": "dft", "energy_above_hull_meV_per_atom": 10, "magnetic_order": "antiferromagnetic"}, "notes_on_the_results": {"notes": ["Every transition is moved up by 1.73 eV, which makes the least direct gap 5.89 eV, as in HSE06. That is also its band gap.", "The transition across r²SCAN+U's least direct gap, at the zone-boundary point k = (0.5, 0.5, 0.5), is forbidden or nearly so: its Kane energy 2|p|²/m is under 0.01 eV. The first transition at that point whose mean Kane energy is 1 eV or more lies 2.48 eV higher.", "Some polarisation reaches 1 per μm at 5.99 eV, but from 6.24 to 6.77 eV none does, and only at 6.79 eV do they all. By axis, it is first reached at 5.99 eV across c and 6.78 eV along c. In between, the strongest absorption falls back to 0.00 per μm, at 6.48 eV.", "Up to 13 eV, the mean ε₂, smoothed by 0.1 eV, has 5 peaks, of which the lowest in energy and the most prominent are 0.33 at 6.9 eV, 2.7 at 8.8 eV, 4.1 at 9.9 eV and 1.8 at 11.8 eV.", "A weaker band lies below the main absorption, and the onset at 1 per μm may be either's."]}, "run_times": {"this_property": ["HSE06 single point with band energies (16 atoms, 32 k-points, bands at 3 k-points, spin-polarised): 49 s on 16 vCPUs (Intel Xeon 6975P-C).", "r²SCAN+U single point with independent-particle optics (16 atoms, 147 k-points, 144 bands, k·p interpolation between the k-points, spin-polarised): 5.0 min on 4 vCPUs (Intel Xeon).", "r²SCAN+U single point with independent-particle optics (16 atoms, 147 k-points, 1 k-point for the optics, 51 empty bands, spin-polarised): 2.2 min on 4 vCPUs (Intel Xeon).", "Together these used 42 vCPU-minutes."]}}